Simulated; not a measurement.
{"property": "hyperfine couplings of a paramagnetic defect, as ESR and ENDOR would see them", "host": "β-Ga₂O₃", "formula": "Ga2O3", "defect": "C on a site of O next to Fe on a site of Ga", "symbol": "C_O–Fe_Ga", "charge": 3, "spin_S": "2", "lies_on": "site 2 of Ga's 2 kinds (6 O at a mean 2.00 Å in the crystal) and site 3 of O's 3 kinds (3 Ga at a mean 1.87 Å in the crystal)", "method": "Every coupling is calculated by DFT, and not measured, in the plane-wave PAW program VASP 6.6.1 (a patched build), with the tensors as in Szász, Hornos, Marsman and Gali (Phys. Rev. B 88, 075202). Each is under its method's name: the screened hybrid HSE06; DD-PBE0, an unscreened hybrid with a share of 1/ε∞ = 0.265 of exact exchange (with ε∞ from r²SCAN in our DFT code); the meta-GGA r²SCAN; or the GGA PBEsol. With less exact exchange a trapped carrier tends to spread further. The cell has 170 sites, on r²SCAN's lattice from our DFT code, with the Γ point alone, a cutoff of 405 eV and the PAW files C, Fe_pv, Ga_d_GW and O. The starting structure and the spin came from an earlier search over sites, shapes and spins, in r²SCAN and HSE06 in our DFT code. HSE06 relaxed it at that spin, aiming at forces under 0.05 eV/Å. Each method was then made self-consistent at that one structure and spin, from HSE06's orbitals. The contact term includes VASP's perturbative term for the core's polarisation at C, Fe and O, which VASP finds with a GGA's potential in every method. It leaves out the frozen core's polarisation at Ga. No zero-field splitting is given, since this method can't give one for spins on heavier atoms or on separate anions. The calculation is scalar-relativistic, with no spin–orbit coupling, and so has no g shift and no orbital term. It has no vibrations either. Nuclear spins, moments and abundances are from EasySpin's table, after Stone (IAEA INDC(NDS)-0658 and 0650).", "lab_check": "For transition-metal guests' own nuclei, the method missed its check against 28 measured couplings: HSE06's median error in a coupling's size was 39%, with 8 within 30%. DD-PBE0's was 39%, r²SCAN's 51% and PBEsol's 48%. Even the 16 d³ and d⁵ ions of V to Fe, which have little orbital moment, were all too small in size in HSE06, by 30 to 57%. The 5 d⁷ and d⁸ ions of Co, Ni and Cu, whose orbital term is left out, were all too large, by 15 to 216%. For nuclei other than transition-metal guests' own, the method passed its check against 73 measured couplings of 45 centres: HSE06's median error in a coupling's size was 7%, with 65 within 30%. DD-PBE0's was 7%, r²SCAN's 10% and PBEsol's 19%. HSE06's median error in 16 measured quadrupole couplings' sizes was 8%, and 58 of 71 centres had the point group of their source's model. Signs weren't checked, and many of the measured values were read from abstracts or from others' tables. Another 8 measured centres have no finished calculation.", "known_error": "In tests in HSE06 on a few centres, the largest coupling of the atom with the most spin changed by up to 7% in a cell twice as large (5 centres, in SiC, AlN, Si₃N₄ and HfO₂), by up to 3% with a higher cutoff and finer grids (9 centres), and by under 1% when relaxed further (10). In the first two of those tests, weaker couplings changed by up to 11% and 6%. All of those were at the Γ point. For five more centres in smaller cells of InGaZnO₄, In₂O₃ and ZnO, three of them at a mean-value point, the higher cutoff and finer grids changed none by over 4%. In narrower gaps the spin reaches further, and the errors are larger: for Se⁺ in Si, in PBEsol, 512 sites on a mesh changed the nearest Si's coupling by about 20%, and a weaker one by over a factor of two. Each PAW file was tested on a few small radicals or free ions, against all-electron X2C in PySCF in the same functional, with the coupling's operator by our own code. Each isotope below has VASP's error in a for the worst test with s-like spin, and for the worst with pure p or d spin, whose a comes from polarisation alone, where there was such a test. Those errors are percentages of the all-electron HSE06 value, and a positive one lies on the side away from zero. With p or d spin, much of r²SCAN's and PBEsol's difference from HSE06 in a is this error in the core's treatment, so b and the atoms' spins compare the functionals more fairly. The field gradients weren't tested in that way. Quadrupole couplings of B, Zn, Ga, Ge and In may be somewhat off. Searching 61 defects again, with three times the random moves, found a lower state at 7 of their 183 stable charges (4%).", "definitions": "Couplings are for H = S·A·I, with the state's whole spin S, and include the sign of the isotope's magnetic moment. The isotropic part a is the contact term. The axial part b is half of the dipolar principal value of largest size, so an axial tensor has a + 2b along its axis and a − b across it. At g = 2, 28.0 MHz splits a line by 1 mT. Vzz is the electric field gradient's principal value of largest size, and η is |Vxx − Vyy|/|Vzz|. In the methods other than HSE06, b and Vzz are from the principal values whose axes lie nearest to HSE06's. An atom's spin is the net spin, in electrons, of all the space that is nearer to it than to any other atom, so a vacancy's is shared among its neighbours. The parts by angular momentum are those within its PAW sphere, which misses much of a diffuse orbital and can take in some of a neighbour's. Places are in Å from the defect's middle. They and the axes are in the Cartesian frame of the primitive cell below. A small v is a vacancy.", "notes": ["Spin lies in the d shell of Fe. Except in high-spin d⁵ and octahedral d³, the missing orbital term can change its couplings by up to a factor of three, or even their sign."], "structure_in_HSE06": {"in_words": "One C lies between the sites, with 3 O at 1.29 Å and 1 Fe at 2.49 Å. One Fe lies between the sites, with 3 O at 1.97 to 2.15 Å and 1 C at 2.49 Å. A 3-fold site of O is empty, 2.96 Å from the C and 1.30 Å from the Fe. A 6-fold site of Ga is empty, 1.34 Å from the C and 1.16 Å from the Fe. The two empty sites are 1.94 Å apart. Those two atoms are 2.49 Å apart. Of the host's other atoms, these have drawn apart: O–Ga from 1.94 to 2.59 Å and Ga–O from 1.94 to 2.62 Å.", "atoms_as_element_x_y_z_spin": ["C 1.47 -0.01 -0.75 0.00", "Fe -0.52 0.00 0.76 3.67", "O 2.33 -0.01 0.22 0.00", "O 1.00 1.12 -1.17 0.02", "O 1.01 -1.14 -1.17 0.02", "Ga -2.43 1.33 -0.48 0.01", "Ga -2.43 -1.33 -0.49 0.01", "O 0.27 1.60 1.61 0.07", "O 0.28 -1.59 1.61 0.07", "O -1.86 0.00 2.43 0.06", "O 3.34 -0.01 -2.33 0.00", "Ga 4.12 0.00 -0.70 0.00"]}, "spin_on_all_atoms_by_element": {"HSE06": {"C": 0.0, "Fe": 3.67, "Ga": 0.03, "O": 0.29}, "DD-PBE0": {"C": 0.0, "Fe": 3.68, "Ga": 0.03, "O": 0.29}, "r²SCAN": {"C": -0.01, "Fe": 3.58, "Ga": 0.05, "O": 0.38}, "PBEsol": {"C": 0.0, "Fe": 3.44, "Ga": 0.09, "O": 0.47}}, "isotopes": {"⁵⁷Fe": {"I": "1/2", "γ/2π_MHz/T": 1.379, "natural_abundance_percent": 2.119, "tests_on_radicals": {"with pure d spin": {"all_electron_a_in_HSE06_MHz": -40.0, "VASP's_error_percent": {"HSE06": -3, "r²SCAN": 23, "PBEsol": 2}}}}, "¹³C": {"I": "1/2", "γ/2π_MHz/T": 10.708, "natural_abundance_percent": 1.07, "tests_on_radicals": {"with s-like spin": {"all_electron_a_in_HSE06_MHz": 288, "VASP's_error_percent": {"HSE06": 1, "r²SCAN": 9, "PBEsol": 5}}, "with pure p spin": {"all_electron_a_in_HSE06_MHz": 83.2, "VASP's_error_percent": {"HSE06": 5, "r²SCAN": 40, "PBEsol": 19}}, "VASP's_error_in_b_in_HSE06_percent": 3}}, "¹⁷O": {"I": "5/2", "γ/2π_MHz/T": -5.774, "Q_barn": -0.0256, "natural_abundance_percent": 0.038, "tests_on_radicals": {"with s-like spin": {"all_electron_a_in_HSE06_MHz": -275, "VASP's_error_percent": {"HSE06": 3, "r²SCAN": 15, "PBEsol": 6}}, "with pure p spin": {"all_electron_a_in_HSE06_MHz": -58.8, "VASP's_error_percent": {"HSE06": 5, "r²SCAN": 69, "PBEsol": 19}}, "VASP's_error_in_b_in_HSE06_percent": 2}}, "⁶⁹Ga": {"I": "3/2", "γ/2π_MHz/T": 10.248, "Q_barn": 0.171, "natural_abundance_percent": 60.108, "tests_on_radicals": {"with s-like spin": {"all_electron_a_in_HSE06_MHz": 1783, "VASP's_error_percent": {"HSE06": -1, "r²SCAN": -3, "PBEsol": 0}}, "with pure p spin": {"all_electron_a_in_HSE06_MHz": -310, "VASP's_error_percent": {"HSE06": 22, "r²SCAN": 31, "PBEsol": 5}}, "VASP's_error_in_b_in_HSE06_percent": -2}}}, "about_the_shells": "No symmetry was imposed on the runs. The approximate point group has those of the crystal's operations that keep the nearby atoms within 0.07 Å (0.2 Å in a flexible network, if its bonds match), and the main spins and their couplings within 15%, in HSE06 or on a mesh if one was run. Spins and tensors are averaged over it, since the supercell and its k-point often have less symmetry than the defect. Where they split like nuclei by more than that, the group found is too low. A shell is the nuclei of one element that lie about as far from the defect's middle and whose principal values match within about 5% of the largest, by symmetry or by chance. Its values are their mean, and its place, neighbours and axis are those of one of them. Only the defect's own atoms, those with the most spin and the most strongly coupled are given, and none that lies nearly as close to the defect's image in the next cell. The values are for one frozen structure, whose spin can be gathered on fewer atoms than ESR finds. A real centre that hops or tunnels between like distortions shows their average, and one on another of the host's sites may differ.", "approximate_point_group": "Cs", "shells": [{"nucleus": "⁵⁷Fe", "count": 1, "role": "the defect's own and the one with the most spin in HSE06", "place_Å": "-0.52 0.00 0.76", "neighbours": "3 O at 1.97 to 2.15 Å and 1 C at 2.49 Å", "spin_on_each_atom": {"HSE06": 3.673, "DD-PBE0": 3.68, "r²SCAN": 3.578, "PBEsol": 3.442}, "spin_in_its_sphere_in_HSE06": {"s": 0.032, "p": 0.046, "d": 3.509}, "isotropic_a_MHz": {"HSE06": -9.12, "DD-PBE0": -9.54, "r²SCAN": -4.58, "PBEsol": -5.48}, "core's_part_of_a_in_HSE06_MHz": -30.1, "axial_b_MHz": {"HSE06": 6.09, "DD-PBE0": 6.1, "r²SCAN": 5.58, "PBEsol": 5.65}, "principal_values_in_HSE06_MHz": [-15.9, -14.5, 3.07], "axis_of_b_in_HSE06": "0.00 1.00 0.00"}, {"nucleus": "¹³C", "count": 1, "role": "the defect's own", "place_Å": "1.47 -0.01 -0.75", "from_the_nearest_atom_with_the_most_spin_Å": 2.49, "neighbours": "3 O at 1.29 Å and 1 Fe at 2.49 Å", "spin_on_each_atom": {"HSE06": -0.001, "DD-PBE0": -0.001, "r²SCAN": -0.005, "PBEsol": -0.002}, "spin_in_its_sphere_in_HSE06": {"s": -0.001, "p": -0.006}, "isotropic_a_MHz": {"HSE06": -0.68, "DD-PBE0": -0.67, "r²SCAN": -1.36, "PBEsol": -0.87}, "core's_part_of_a_in_HSE06_MHz": 0.32, "axial_b_MHz": {"HSE06": 0.95, "DD-PBE0": 0.95, "r²SCAN": 0.74, "PBEsol": 0.76}, "principal_values_in_HSE06_MHz": [-1.69, -1.57, 1.22], "axis_of_b_in_HSE06": "0.82 0.00 -0.57"}, {"nucleus": "¹⁷O", "count": 1, "place_Å": "-1.86 0.00 2.43", "from_the_nearest_atom_with_the_most_spin_Å": 2.15, "neighbours": "3 Ga at 1.87 to 2.09 Å and 1 Fe at 2.15 Å", "spin_on_each_atom": {"HSE06": 0.058, "DD-PBE0": 0.057, "r²SCAN": 0.067, "PBEsol": 0.083}, "spin_in_its_sphere_in_HSE06": {"s": 0.005, "p": 0.045}, "isotropic_a_MHz": {"HSE06": -11.2, "DD-PBE0": -11.1, "r²SCAN": -12.5, "PBEsol": -12.0}, "core's_part_of_a_in_HSE06_MHz": 1.86, "axial_b_MHz": {"HSE06": -2.7, "DD-PBE0": -2.68, "r²SCAN": -3.0, "PBEsol": -3.31}, "principal_values_in_HSE06_MHz": [-16.6, -9.13, -7.81], "axis_of_b_in_HSE06": "-0.62 0.00 0.78", "quadrupole_coupling_eQVzz/h_MHz": {"HSE06": 3.39, "DD-PBE0": 3.41, "r²SCAN": 3.23, "PBEsol": 2.99}, "η_in_HSE06": 0.64}, {"nucleus": "¹⁷O", "count": 2, "place_Å": "0.27 1.60 1.61", "from_the_nearest_atom_with_the_most_spin_Å": 1.97, "neighbours": "3 Ga at 1.93 to 2.03 Å and 1 Fe at 1.97 Å", "spin_on_each_atom": {"HSE06": 0.071, "DD-PBE0": 0.07, "r²SCAN": 0.091, "PBEsol": 0.107}, "spin_in_its_sphere_in_HSE06": {"s": 0.004, "p": 0.045}, "isotropic_a_MHz": {"HSE06": -8.18, "DD-PBE0": -8.17, "r²SCAN": -10.4, "PBEsol": -7.8}, "core's_part_of_a_in_HSE06_MHz": 1.97, "axial_b_MHz": {"HSE06": -1.57, "DD-PBE0": -1.55, "r²SCAN": -1.97, "PBEsol": -2.07}, "principal_values_in_HSE06_MHz": [-11.3, -7.38, -5.83], "axis_of_b_in_HSE06": "0.37 0.85 0.38", "quadrupole_coupling_eQVzz/h_MHz": {"HSE06": -1.67, "DD-PBE0": -1.68, "r²SCAN": -1.51, "PBEsol": -1.47}, "η_in_HSE06": 0.92}, {"nucleus": "⁶⁹Ga", "count": 2, "place_Å": "2.17 1.64 2.33", "from_the_nearest_atom_with_the_most_spin_Å": 3.52, "neighbours": "5 O at 1.88 to 2.03 Å", "spin_on_each_atom": {"HSE06": 0.004, "DD-PBE0": 0.003, "r²SCAN": 0.004, "PBEsol": 0.006}, "spin_in_its_sphere_in_HSE06": {"s": 0.002, "p": 0.002, "d": 0.001}, "isotropic_a_MHz": {"HSE06": 7.56, "DD-PBE0": 7.33, "r²SCAN": 10.1, "PBEsol": 13.9}, "axial_b_MHz": {"HSE06": 0.67, "DD-PBE0": 0.67, "r²SCAN": 0.73, "PBEsol": 0.82}, "principal_values_in_HSE06_MHz": [8.9, 6.96, 6.8], "axis_of_b_in_HSE06": "0.85 0.34 0.40", "quadrupole_coupling_eQVzz/h_MHz": {"HSE06": 21.6, "DD-PBE0": 21.8, "r²SCAN": 21.0, "PBEsol": 20.7}, "η_in_HSE06": 0.42}, {"nucleus": "⁶⁹Ga", "count": 2, "place_Å": "-2.43 -1.33 -0.49", "from_the_nearest_atom_with_the_most_spin_Å": 2.64, "neighbours": "3 O at 1.82 to 1.91 Å", "spin_on_each_atom": {"HSE06": 0.009, "DD-PBE0": 0.008, "r²SCAN": 0.015, "PBEsol": 0.024}, "spin_in_its_sphere_in_HSE06": {"p": 0.001, "d": 0.001}, "isotropic_a_MHz": {"HSE06": 3.19, "DD-PBE0": 2.81, "r²SCAN": 13.2, "PBEsol": 21.6}, "axial_b_MHz": {"HSE06": 1.57, "DD-PBE0": 1.56, "r²SCAN": 1.82, "PBEsol": 2.08}, "principal_values_in_HSE06_MHz": [6.32, 1.68, 1.56], "axis_of_b_in_HSE06": "0.77 0.46 0.45", "quadrupole_coupling_eQVzz/h_MHz": {"HSE06": -24.1, "DD-PBE0": -24.1, "r²SCAN": -23.9, "PBEsol": -25.2}, "η_in_HSE06": 0.78}, {"nucleus": "¹⁷O", "count": 2, "place_Å": "1.01 -1.14 -1.17", "from_the_nearest_atom_with_the_most_spin_Å": 2.71, "neighbours": "1 C at 1.29 Å and 1 Ga at 1.96 Å", "spin_on_each_atom": {"HSE06": 0.022, "DD-PBE0": 0.022, "r²SCAN": 0.026, "PBEsol": 0.03}, "spin_in_its_sphere_in_HSE06": {"s": 0.001, "p": 0.017}, "isotropic_a_MHz": {"HSE06": -2.81, "DD-PBE0": -2.78, "r²SCAN": -3.52, "PBEsol": -3.62}, "core's_part_of_a_in_HSE06_MHz": 0.69, "axial_b_MHz": {"HSE06": -1.29, "DD-PBE0": -1.28, "r²SCAN": -1.44, "PBEsol": -1.46}, "principal_values_in_HSE06_MHz": [-5.38, -1.58, -1.47], "axis_of_b_in_HSE06": "0.70 -0.31 -0.64", "quadrupole_coupling_eQVzz/h_MHz": {"HSE06": -7.75, "DD-PBE0": -7.78, "r²SCAN": -7.66, "PBEsol": -7.15}, "η_in_HSE06": 0.94}, {"nucleus": "⁶⁹Ga", "count": 2, "place_Å": "-1.05 -1.60 2.99", "from_the_nearest_atom_with_the_most_spin_Å": 2.8, "neighbours": "4 O at 1.79 to 1.92 Å", "spin_on_each_atom": {"HSE06": 0.0, "DD-PBE0": 0.0, "r²SCAN": 0.0, "PBEsol": 0.002}, "spin_in_its_sphere_in_HSE06": {"p": -0.002, "d": 0.001}, "isotropic_a_MHz": {"HSE06": 1.36, "DD-PBE0": 1.32, "r²SCAN": 1.27, "PBEsol": 2.86}, "axial_b_MHz": {"HSE06": 0.73, "DD-PBE0": 0.73, "r²SCAN": 0.71, "PBEsol": 0.73}, "principal_values_in_HSE06_MHz": [2.83, 0.67, 0.57], "axis_of_b_in_HSE06": "-0.21 -0.55 0.81", "quadrupole_coupling_eQVzz/h_MHz": {"HSE06": 35.7, "DD-PBE0": 35.8, "r²SCAN": 34.6, "PBEsol": 34.3}, "η_in_HSE06": 0.66}], "agreement_between_methods": {"about": "Each is against HSE06. The overlap is 1 − Σ|s − s′|/Σ(|s| + |s′|) over all atoms, and is 1 where their spins are the same. The counts and the mean are over the shells above that have a principal value of 5 MHz or more in HSE06, and the mean is of the changes' sizes, in the principal value whose axis lies nearest to that of HSE06's largest. DD-PBE0 has nearly HSE06's share of exact exchange in this host, so their agreement is little test.", "DD-PBE0": {"overlap_of_the_atoms'_spins": 1.0, "shells_with_the_same_sign_of_a": "6 of 6", "same_strongest_shell": true, "mean_change_in_the_largest_principal_value_percent": 2}, "r²SCAN": {"overlap_of_the_atoms'_spins": 0.97, "shells_with_the_same_sign_of_a": "6 of 6", "same_strongest_shell": true, "mean_change_in_the_largest_principal_value_percent": 47}, "PBEsol": {"overlap_of_the_atoms'_spins": 0.94, "shells_with_the_same_sign_of_a": "6 of 6", "same_strongest_shell": false, "mean_change_in_the_largest_principal_value_percent": 74}}, "host_crystal": {"space_group": "C2/m", "primitive_cell_Å": ["0.0000 3.0398 0.0000", "-1.3888 0.0000 5.6410", "6.1283 -1.5199 0.0022"], "supercell_matrix": [[-2, -2, -1], [-4, 1, 0], [1, -1, -2]], "nearest_image_Å": 12.6}, "run_times": ["a rough start in PBEsol or PBEsol+U, an HSE06 relaxation, and the couplings in HSE06 and then in the three other methods, in VASP (170 atoms): 12,837 s on 32 vCPUs (AMD EPYC)."]}